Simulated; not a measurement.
{"formula": "Hf2ON2", "space_group": "P1", "property": "point defect", "of": {"defect": "Tb on Hf's site", "site": ["Hf", "1a", 0.3003, 0.0375, 0.7523]}, "method": {"name": "HSE06 supercell at one k-point, with the atoms held where r²SCAN left them after a search in PBEsol, and corrected for its size, with the 4f electrons of Tb held in the core, as many as Tb³⁺ has", "program": "VASP 6.6.1, with our DFT code for the band gap and the permittivities, and pydefect 0.10.1 for the correction", "known_error": "This sort of defect wasn't checked systematically, but donors' levels deeper than 0.1 eV were 0.3 eV from measured ones on average, and anion vacancies' 0.5 eV; any level at which the 4f shell of Tb gains or loses an electron is missing, and so is any charge that needs one; it binds localised holes less deeply than our study in r²SCAN, by up to 2 eV in the widest gaps."}, "notes": ["The 4f electrons of Tb are held in the core, so any band edge, level or trapping that they would bring is left out.", "Only the nearest neighbours are listed, so longer bonds may be left out.", "The remaining notes are on the crystal's structure and ground state.", "The gap in r²SCAN is typically 20 to 30% too narrow, by our tests."], "caution": "Some of these results are doubtful; see the notes after them.", "values": {"host_band_gap_eV": 3.16, "stable_charges": [0, -1], "further_charges_may_be_stable": true, "transition_levels": [{"charges": "0/-1", "above_valence_band_eV": null, "below_conduction_band_eV": null}]}, "structure": {"cell": {"a": 8.684, "b": 8.703, "c": 8.708, "alpha": 109.33, "beta": 109.51, "gamma": 109.39}, "sites": [["Hf", "1a", 0, 0, 0], ["Hf", "1a", 0.0101, 0.5, 0.5016], ["Hf", "1a", 0.036, 0.2511, 0.7815], ["Hf", "1a", 0.2265, 0.4716, 0.2614], ["Hf", "1a", 0.2621, 0.2144, 0.4668], ["Hf", "1a", 0.2725, 0.7152, 0.9689], ["Hf", "1a", 0.3003, 0.0375, 0.7523], ["Hf", "1a", 0.4831, 0.7432, 0.7117], ["Hf", "1a", 0.5101, 0.001, 0.4894], ["Hf", "1a", 0.5303, 0.5073, 0.0077], ["Hf", "1a", 0.5488, 0.2533, 0.2856], ["Hf", "1a", 0.7275, 0.9585, 0.2493], ["Hf", "1a", 0.7551, 0.7825, 0.5299], ["Hf", "1a", 0.7696, 0.2968, 0.0369], ["Hf", "1a", 0.7929, 0.5306, 0.7409], ["Hf", "1a", 0.9803, 0.7546, 0.2206], ["O", "1a", 0.0552, 0.9895, 0.766], ["O", "1a", 0.0639, 0.7807, 0.0134], ["O", "1a", 0.2375, 0.7772, 0.7392], ["O", "1a", 0.2675, 0.2704, 0.7287], ["O", "1a", 0.2849, 0.238, 0.2262], ["O", "1a", 0.2885, 0.5127, 0.0482], ["O", "1a", 0.5558, 0.0291, 0.7769], ["O", "1a", 0.7884, 0.2304, 0.2672], ["N", "1a", 0.0089, 0.4627, 0.7349], ["N", "1a", 0.024, 0.5448, 0.2754], ["N", "1a", 0.2409, 0.9575, 0.475], ["N", "1a", 0.2532, 0.4657, 0.5156], ["N", "1a", 0.4645, 0.9669, 0.2257], ["N", "1a", 0.4765, 0.727, 0.45], ["N", "1a", 0.5003, 0.2602, 0.0321], ["N", "1a", 0.5177, 0.7343, 0.9622], ["N", "1a", 0.5436, 0.2743, 0.5446], ["N", "1a", 0.7433, 0.4907, 0.9544], ["N", "1a", 0.7447, 0.7663, 0.7746], ["N", "1a", 0.7518, 0.7271, 0.2706], ["N", "1a", 0.7752, 0.5336, 0.4843], ["N", "1a", 0.7886, 0.047, 0.5361], ["N", "1a", 0.9653, 0.2254, 0.984], ["N", "1a", 0.9786, 0.0157, 0.2351]], "relaxed_in": "r²SCAN", "starting_structure": "a calculated one from the Materials Project"}, "ground_state": {"method": "r²SCAN", "program": "our DFT code", "energy_above_hull_meV_per_atom": 6, "magnetic_order": "none"}, "notes_on_the_results": {"notes": ["Charges from +1 to −1 were calculated, in a supercell of 80 atoms whose images lie 10.0 Å apart. There, at one mean-value k-point, away from Γ, VASP relaxed ten defect structures with PBEsol, and then, with r²SCAN, the best at each charge that the defect held. A relaxation stops, often at its first step in the second functional, once it is predicted to gain under 4 meV more in the first or 8 meV in the second, and that gain is counted. One that runs out of steps may have up to 50 meV left. The size correction (after Kumagai and Oba) uses a static permittivity of 24 to 26 by axis. Of three sites it is on the one that is lowest at a charge of −1, by 0.20 and 0.39 eV in PBEsol. Its other charges were started only there, and on another site its levels may differ. Of the 16 sites that Hf has, only three were calculated.", "VASP then ran HSE06 on two of the defect's structures and on the perfect cell, with the atoms held. Those are the states that were stable in r²SCAN or might become so, and the hybrid hasn't tested any other charge. The valence-band top is the perfect cell's highest level, moved by r²SCAN's step from its k-point to the true top, and the gap of 3.2 eV is HSE06's by our DFT code. These values leave out spin–orbit coupling, which hardly changes the ground state's gap.", "A carrier is widely spread in the hybrid. In so small a cell its exchange with itself and the size correction then make its level too deep, so that isn't settled. In our tests such acceptors came out 0.15 to 0.35 eV deeper than measured.", "As the Fermi level rises through the gap, the defect's charge goes from 0 to −1. (0/−1) isn't settled, and came out 0.35 eV above the valence-band top and 2.81 eV below the conduction-band bottom. No positive state was found to be stable in the gap (but no starting structure put a second hole into the first one's distortion).", "Counting from the valence-band top, the study from r²SCAN's energies, in the same gap, has (0/−1) at 0.41 eV. That study's energy at a charge of 0 isn't plain r²SCAN's, whose self-interaction tends to spread a carrier. The trapped hole's energy is taken from its orbital, as calculated in the same structure without that carrier.", "At a charge of −1, it has 4 O at 2.20 to 2.32 Å and 2 N at 2.27 Å, where Hf had 4 O at 2.08 to 2.20 Å and 2 N at 2.10 to 2.13 Å. At a charge of 0, with one unpaired electron and 56% of the atoms' spin on two N, it has 4 O at 2.21 to 2.32 Å and 2 N at 2.28 Å, where Hf had 4 O at 2.08 to 2.20 Å and 2 N at 2.10 to 2.13 Å.", "At a charge of 0 a carrier has a wide orbital, which in so small a cell gains up to 0.13 eV too much by exchange with itself, so it may be bound that much less. With self-interaction taken out, the study in r²SCAN traps a hole 0.41 eV from the valence-band top, at a charge of 0. Methods can differ by half an eV or more on such a carrier, even on one structure.", "HSE06 often makes so wide a gap too narrow, by a few tenths of an eV or, in the widest, by over 2 eV, so levels may lie further from one edge or both than is given, and one just inside the true gap may be missed.", "The remaining notes are on the crystal's structure and ground state.", "The crystal lies 6 meV per atom above another structure of this formula, one from the Materials Project in space group P1 too but with its atoms arranged differently."]}, "run_times": {"this_property": ["Our DFT code, r²SCAN single point (40 atoms, 3×3×3 k-mesh): 17 s on 16 vCPUs (AMD EPYC).", "Our DFT code, HSE06 single point with band energies (40 atoms, 3×3×3 k-mesh, bands at 3 k-points): 11 min on 32 vCPUs (Intel Xeon).", "Our DFT code, r²SCAN single point with band energies (40 atoms, 48 k-points, bands at 4 k-points): 1.7 min on 16 vCPUs (Intel Xeon).", "Our DFT code, r²SCAN DFPT Γ-point phonons, permittivity and Born charges with their ground state (40 atoms, 3×3×3 k-mesh, further k-points of its own for the field's response): 9.5 min on 16 vCPUs (AMD EPYC).", "pydefect, finite-size charge corrections, 16 runs: 1 to 3 s each on 4 vCPUs, summing to 37 s.", "Its runs, timed or not, include those on the perfect crystal, and the semilocal search for the defect's structures."]}}